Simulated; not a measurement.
{"formula": "Sr2ScTiO6", "space_group": "C2/m", "property": "plasma frequency and Fermi velocity", "method": {"name": "r²SCAN", "program": "The DFT code and BoltzTraP2 26.3.1", "known_error": "In our tests on 28 metals, its plasma frequencies missed the measured ones by 13% in the median and were mostly too high, most of all in the magnets Fe and FeSn, at 1.7 and 2.6 times the measured."}, "notes": ["BoltzTraP2 interpolated the bands from 1098 irreducible k-points. The sums over the Fermi surface are at 300 K, without spin–orbit coupling. The plasma frequency is Drude's, unscreened. All electrons are taken to have one mean free path λ, which isn't calculated. Correlations that make electrons heavier are left out.", "These are the figures of the magnetic order that is given, and can change much with that order.", "The remaining notes are on the crystal's structure and ground state.", "r²SCAN can give a metal moments that are too large, or that the real one lacks, and can choose the wrong order."], "caution": "The crystal's structure or ground state is in some doubt; see the notes after the results.", "values": {"plasma_frequency_eV": 2.0, "rms_fermi_velocity_1e5_m_per_s": 2.31, "resistivity_times_mean_free_path_1e-16_ohm_m2": 29.5, "lowest_plasma_frequency_eV": 1.96, "highest_plasma_frequency_eV": 2.03, "resistivity_times_mean_free_path_along_best_axis_1e-16_ohm_m2": 29.3, "resistivity_times_mean_free_path_along_worst_axis_1e-16_ohm_m2": 29.7, "spin_polarisation_of_current_percent": -100}, "structure": {"cell": {"a": 9.79, "b": 5.649, "c": 5.671, "beta": 125.34}, "sites": [["Sr", "4i", 0.2497, 0, 0.7479], ["Sc", "2a", 0, 0, 0], ["Ti", "2d", 0, 0.5, 0.5], ["O", "4i", 0.2579, 0, 0.2162], ["O", "8j", 0.0216, 0.2574, 0.2797]], "relaxed_in": "r²SCAN", "starting_structure": "a calculated one from the Alexandria database"}, "ground_state": {"method": "r²SCAN", "program": "dft", "energy_above_hull_meV_per_atom": 60, "magnetic_order": "ferromagnetic"}, "notes_on_the_results": {"notes": ["The plasma frequency is 2.03 eV along b, 2.02 at 2° from c and 1.96 at 2° from the normal to the bc plane, with a root mean square of 2.00.", "The resistivity times λ is 29.3 × 10⁻¹⁶ Ω m² along c, 29.4 along b and 29.7 normal to the bc plane, with a harmonic mean of 29.5.", "The mean plasma frequency is 0.03 eV for the majority spin and 2.00 eV for the minority spin, which add in squares. In these sums the two spins have 0.00 and 0.37 states per eV and atom. With one relaxation time, the current's spin polarisation is 100%, in favour of the minority spin.", "The remaining notes are on the crystal's structure and ground state.", "The crystal's carriers and moments are those of holes in its anions' p bands. A functional without exact exchange spreads such holes too far, and so can a hybrid on the same symmetric structure. A real crystal would probably trap them, on single anions or in bonds between two, and not be a magnetic metal."]}, "run_times": {"this_property": ["r²SCAN single point with band energies, 6 runs (10 atoms, 700 k-points, spin-polarised): from 16 s (bands at 150 k-points) to 30 s (bands at 320 k-points) on 16 vCPUs (AMD EPYC), summing to 2.3 min.", "BoltzTraP2, band interpolation and Boltzmann transport, 3 runs (10 atoms, 12 bands): from 5 s (150 irreducible k-points) to 8 s (1,098 irreducible k-points) on 4 vCPUs (Intel Xeon), summing to 18 s.", "Together these used 38 vCPU-minutes."]}}